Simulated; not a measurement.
{"formula": "Sr3B2Se6", "space_group": "C2/c", "property": "refractive index and optical absorption", "method": {"name": "r²SCAN+rVV10 by independent particles, moved to HSE06's gap, without excitons, local fields, phonons or spin–orbit coupling", "program": "dft", "known_error": "In our tests on 54 crystals with direct gaps over 1.2 eV, it missed the refractive index measured below the gap by 3% on average, while Abbe numbers were about a quarter too high, and absorption near the edge was often only half the measured."}, "notes": ["Local fields, which are strong in a molecule or a molecular ion, would lower the index most along its bonds, and can halve the birefringence.", "The onsets share the error of HSE06's gap. In our tests on 150 semiconductors to which it gave 1 to 4 eV, HSE06 missed the measured gap by 0.3 eV on average, and was up to about 1 eV too narrow in ionic ones.", "Coordinates of k are in the reciprocal axes of the conventional cell.", "The remaining notes are on the crystal's structure and ground state.", "The gap in r²SCAN+rVV10 is typically 20 to 30% too narrow, by our tests."], "values": {"refractive_index_at_long_wavelengths": 2.24, "electronic_permittivity": 5.03, "refractive_index_at_589_nm": 2.35, "refractive_index_at_589_nm_by_polarisation": {"at 41° from a": 2.17, "at 28° from c": 2.43, "along b": 2.44}, "birefringence_at_long_wavelengths": 0.235, "birefringence_at_589_nm": 0.276, "abbe_number": null, "onset_of_direct_absorption_at_1_per_μm_eV": 3.52, "onset_above_band_gap_eV": 0.81, "onset_of_direct_absorption_at_10_per_μm_eV": 3.97, "direct_absorption_at_589_nm_per_μm": 0, "efficiency_of_an_ideal_solar_cell_0.5_μm_thick_by_direct_absorption_percent": 1.9}, "structure": {"cell": {"a": 10.536, "b": 6.936, "c": 16.098, "beta": 102.89}, "sites": [["Sr", "4e", 0, 0.0246, 0.25], ["Sr", "8f", 0.162, 0.4842, 0.5865], ["B", "8f", 0.1379, 0.3873, 0.8654], ["Se", "8f", 0.0717, 0.1884, 0.9328], ["Se", "8f", 0.1108, 0.3428, 0.3935], ["Se", "8f", 0.2229, 0.2946, 0.7773]], "relaxed_in": "r²SCAN+rVV10", "starting_structure": "a guess, made by putting other elements into another crystal's structure, and relaxing or resizing it with learned potentials"}, "ground_state": {"method": "r²SCAN+rVV10", "program": "dft", "energy_above_hull_meV_per_atom": 16, "magnetic_order": "none"}, "notes_on_the_results": {"notes": ["Every transition is moved up by 0.54 eV, which makes the least direct gap 2.73 eV, as in HSE06. The band gap in HSE06 is 2.70 eV, and without phonons nothing is absorbed between the two.", "The transition across r²SCAN+rVV10's least direct gap, at a point near k = (0.56, 0, −0.56), is forbidden or nearly so: its Kane energy 2|p|²/m is under 0.01 eV. The first transition at that point whose mean Kane energy is 1 eV or more lies 1.45 eV higher.", "Direct absorption that is under 1 per μm, but can still matter in a thick piece, begins at the least direct gap of 2.73 eV.", "Some polarisation reaches 1 per μm at 3.45 eV, and at 3.58 eV all of them do, a spread of 0.13 eV. The first polarisation lies along b and the last at 23° from c, 90° apart.", "Up to 10 eV, the mean ε₂, smoothed by 0.1 eV, has peaks of 5.4 at 4.8 eV and 7.9 at 7.0 eV.", "The mean index rises by 0.0899 from 656 to 486 nm, for an Abbe number of 15.1, which doesn't count, since the crystal absorbs at or near those wavelengths.", "Sunlight (AM1.5G) offers 4.0 mA/cm² above the band gap of 2.70 eV, of which a film 500 nm thick on a mirror, with no reflection at its front, absorbs 0.9. With only the radiative loss of a perfect absorber with that gap, a film's efficiency would be 1.9%."]}, "run_times": {"this_property": ["HSE06 single point with band energies (22 atoms, 30 k-points, bands at 8 k-points): 49 s on 32 vCPUs (AMD EPYC).", "r²SCAN+rVV10 single point with independent-particle optics (22 atoms, 32 k-points, 16-point k-mesh for the optics, 266 bands, k·p interpolation between the k-points): 56 s on 16 vCPUs (AMD EPYC).", "r²SCAN+rVV10 single point with independent-particle optics (22 atoms, 32 k-points, 1 k-point for the optics, 69 empty bands): 39 s on 16 vCPUs (AMD EPYC).", "Together these used 51 vCPU-minutes."]}}